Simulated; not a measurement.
{"formula": "NdYbSe3", "space_group": "Cmcm", "property": "magnetic ground state among collinear orders", "method": {"name": "r²SCAN+rVV10", "program": "our DFT code", "known_error": "On compounds of Ce, Yb and the actinides in our tests, it told rightly whether a magnet has a net moment or is an antiferromagnet in 29 of 41, and gave moments to 30 of 43 that have no magnetic order."}, "notes": ["The moments are spins alone, and a site's is that within a sphere whose radius is about 0.4 of its atom's shortest bond.", "Nd is calculated as trivalent, with its 4f electrons held in the core, so their moment and levels are left out. Its PAW file is pslibrary's, regenerated with an added f projector that was set by agreement with VASP.", "r²SCAN binds trivalent Yb too weakly, by about 0.6 eV for each Yb atom beyond its usual error, and divalent YbCl₂ by 0.4, in our tests against measurement. It also puts Yb's filled 4f levels too high, which narrows the gap of a compound of divalent Yb or closes it.", "r²SCAN+rVV10 can give a metal moments that are too large, or that the real one lacks, and can choose the wrong order."], "caution": "Some of these results are doubtful; see the notes after them.", "structure": {"cell": {"a": 4.029, "b": 13.077, "c": 9.916}, "sites": [["Nd", "4c", 0, 0.2517, 0.25], ["Yb", "4a", 0, 0, 0], ["Se", "4c", 0, 0.9129, 0.25], ["Se", "8f", 0, 0.355, 0.5657]], "relaxed_in": "r²SCAN+rVV10", "starting_structure": "a measured one from the Crystallography Open Database"}, "values": {"magnetic_order_without_the_4f_moments_of_Nd": "antiferromagnetic", "kind_of_order_is_decided_in_this_method": true, "net_moment_without_the_4f_moments_of_Nd_μB_per_formula_unit": 0.0, "site_moments_without_the_4f_moments_of_Nd_μB": {"Yb": [0.63, -0.63]}, "list_of_orders": [{"order": "the ground state's order (spins opposed in all of the Yb–Yb pairs at 4.03 Å, all at 4.96 Å and half at 6.84 Å)", "energy_meV_per_magnetic_atom": -19.2}, {"order": "spins opposed in all of the Yb–Yb pairs at 4.03 Å, half at 4.96 Å and half at 6.84 Å", "energy_meV_per_magnetic_atom": -17.4}, {"order": "spins opposed in all of the Yb–Yb pairs at 4.03 Å, none at 4.96 Å and half at 6.84 Å", "energy_meV_per_magnetic_atom": -15.9}, {"order": "spins opposed in none of the Yb–Yb pairs at 4.03 Å, all at 4.96 Å and all at 6.84 Å", "energy_meV_per_magnetic_atom": -5.2}, {"order": "parallel spins", "energy_meV_per_magnetic_atom": 0}]}, "ground_state": {"method": "r²SCAN+rVV10", "program": "our DFT code", "energy_above_hull_meV_per_atom": 35}, "notes_on_the_results": {"notes": ["By their coarse meshes of k-points, the list's energies can be several meV off.", "Two compounds that might be among its lowest competing phases, NdYb₃Se₆ (structure by analogy, space group P2_1/m, with 20 atoms in its primitive cell) and Nd₄Yb₁₁Se₂₂ (structure by analogy, space group C2/m, with 37 atoms in its primitive cell), went uncalculated, so the energy above the hull may be too low.", "Spins are opposed in all of the Yb–Yb pairs at 4.03 Å and in all at 4.96 Å. The spins form alternating (112) layers, 3.0 Å apart.", "This is the lowest state found from ten collinear starts. The list's distances and energies, per Yb, are from rougher runs with fewer k-points, on the structure relaxed from parallel spins. With the full k-points, and relaxed only where that promised a gain, this state lies 18.7 meV per Yb below parallel spins. Relaxing this order promised next to no gain, so its structure is the one to which the parallel start relaxed. The list leaves out further states, from −4.9 up.", "A further run with spin–orbit coupling gave no result, since in it the electrons did not reach self-consistency.", "With an open 4f shell on Yb, the crystal may really have a gap: in our tests r²SCAN left none in NaYbS₂, to which HSE06 gave 2.2 eV."]}}